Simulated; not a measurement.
{"formula": "Ce4Ni6Al23", "space_group": "C2/m", "property": "altermagnetism and spin splitting", "method": {"name": "r²SCAN", "program": "dft", "known_error": "Its classing of a given order agreed with a second analysis for all 137 antiferromagnets in our tests, so it is as sure as the calculated order and structure."}, "notes": ["The remaining notes are on the crystal's structure and ground state.", "r²SCAN leaves the 4f electron of trivalent Ce at the Fermi level, which can make an insulator a metal. A partly filled 4f shell has several states in r²SCAN, and a calculation can end in one that is up to 0.1 eV per atom above the lowest.", "r²SCAN can give a metal moments that are too large, or that the real one lacks, and can choose the wrong order."], "structure": {"cell": {"a": 15.991, "b": 4.102, "c": 18.238, "beta": 113.23}, "sites": [["Ce", "4i", 0.2653, 0, 0.7168], ["Ce", "4i", 0.4292, 0, 0.0926], ["Ni", "4i", 0.0073, 0, 0.6316], ["Ni", "4i", 0.2268, 0, 0.8972], ["Ni", "4i", 0.31, 0, 0.4335], ["Al", "2a", 0, 0, 0], ["Al", "4i", 0.0816, 0, 0.1882], ["Al", "4i", 0.0906, 0, 0.7765], ["Al", "4i", 0.0901, 0, 0.5463], ["Al", "4i", 0.1427, 0, 0.3595], ["Al", "4i", 0.2043, 0, 0.0218], ["Al", "4i", 0.2547, 0, 0.5453], ["Al", "4i", 0.2768, 0, 0.177], ["Al", "4i", 0.3758, 0, 0.9036], ["Al", "4i", 0.3931, 0, 0.3414], ["Al", "4i", 0.4296, 0, 0.5612], ["Al", "4i", 0.4689, 0, 0.7183]], "relaxed_in": "r²SCAN", "starting_structure": "a calculated one from the Materials Project"}, "values": {"is_altermagnet": false, "largest_spin_moment_within_a_sphere_μB": 0.78}, "ground_state": {"method": "r²SCAN", "program": "dft", "energy_above_hull_meV_per_atom": 0, "magnetic_order": "antiferromagnetic"}, "notes_on_the_results": {"notes": ["In the calculated order, spins are parallel out to 4.10 Å, and opposed in all of the Ce1–Ce2 pairs at 4.75 Å and in all of the Ce2–Ce2 pairs at 4.75 Å. An element's sites are numbered as they come in the structure. The real crystal's pattern can be another.", "It isn't an altermagnet, since a translation takes one spin's atoms to the other's, which makes the two spins' bands the same at every k-point. None of the orders that were searched is one."]}}